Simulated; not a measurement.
{"formula": "CsGdSe2", "space_group": "R-3m", "property": "electric field gradients and quadrupole couplings", "method": {"name": "r²SCAN+rVV10", "program": "dft", "known_error": "In our tests on 74 crystals, none a known magnet or with a U, 83 quadrupole couplings lay typically 10% from the measured ones, but small ones can be far off, and in four salts with nearly degenerate d orbitals Fe's Mössbauer splittings were mostly 1.6 to 3 times too large."}, "notes": ["The gradients are for atoms at rest. Vzz is the tensor's principal value of largest size. A coupling is the size of eQVzz/h, for the isotope's tabulated quadrupole moment Q (Stone, IAEA, INDC(NDS)-0833, 2021).", "Spin–orbit coupling is left out, which can move the gradients at and beside Gd. In our tests it moved some heavy elements' by next to nothing, and Bi's in Bi₂Se₃ by over half.", "The gradient at Gd is less sure than the known error says: in our tests on three metals, Gd's was 0.4 to 1.6 times the measured one.", "The gradients are those of the magnetic state, whose order, uneven filling of the orbitals or slight distortion can give a site a gradient or an asymmetry that the structure's symmetry forbids. Where it makes a site's atoms differ, the largest is given. An NQR line leaves out the hyperfine field of that order, which would split it.", "The remaining notes are on the crystal's structure and ground state.", "The gap in r²SCAN+rVV10 is typically 20 to 30% too narrow, by our tests.", "r²SCAN+rVV10 can choose the wrong magnetic order, or give one to a crystal that really has none."], "structure": {"cell": {"a": 4.256, "c": 24.956}, "sites": [["Cs", "3a", 0, 0, 0], ["Gd", "3b", 0, 0, 0.5], ["Se", "6c", 0, 0, 0.2294]], "relaxed_in": "r²SCAN+rVV10", "starting_structure": "a calculated one from the Alexandria database"}, "values": {"sites": {"Cs": {"Vzz_1e21_V_per_m2": -14.5, "asymmetry": 0.0, "Vzz_axis": "along c", "isotope": "133Cs", "quadrupole_coupling_size_MHz": 1.2, "highest_NQR_line_MHz": 0.257}, "Gd": {"Vzz_1e21_V_per_m2": 3.56, "asymmetry": 0.01, "isotope": "155Gd", "quadrupole_coupling_size_MHz": 109, "highest_NQR_line_MHz": 54.6}, "Se": {"Vzz_1e21_V_per_m2": -0.24, "asymmetry": 0.1}}}, "ground_state": {"method": "r²SCAN+rVV10", "program": "dft", "energy_above_hull_meV_per_atom": 0, "magnetic_order": "antiferromagnetic"}, "run_times": {"this_property": ["r²SCAN+rVV10 single point with electric field gradients (8 atoms, 196 k-points, spin-polarised): 48 s on 16 vCPUs (Intel Xeon)."]}}